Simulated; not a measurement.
{"material": "amorphous SiO₂/largely crystalline HfO₂ with an oxide layer of 75% Lu and 25% Dy", "family": "dipole layers between amorphous silica and largely crystalline hafnia", "design": {"dopant": "Dy", "codopant": "Lu", "share": 75}, "added_cations_1e14_per_cm2": {"Dy": 1.81, "Lu": 5.44}, "method": "Learned potentials made this structure. NEP89 quenched the two films, and PET-MAD relaxed them, and then, with every mass set to 25 u, melted the middle of the stack at 5000 K, held it at 3200 K for 4.5 ps, cooled it to 1400 K in 9 ps and then to 100 K, and relaxed it. r²SCAN in our DFT code at 500 eV (PAW, Γ point, dipole correction) then relaxed it for up to 12 steps, towards 0.12 eV/Å. Atoms tagged 0 stayed where the potentials put them, and those tagged 2 moved as one body. The undoped stacks' and crystalline oxides' values were calculated beforehand in our DFT code, with the same PAW files. A threshold shift is the vacuum step of a blank, which is the same stack with a layer of HfO₂, less this stack's. The learned potential is poor for open 4f shells, so it melted Y in place of Dy, and only the DFT relaxation tells the two apart. There Dy is trivalent, with its 4f electrons held in the core, so their levels are left out of the gap.", "check_against_measurements": "This method missed its check: for six elements, differences between mean shifts were 0.32 V off, where 0.25 was allowed and predicting no change gives 0.44. That supports a large change's direction, and not its size. The other quantities are unchecked. Measured with Dy alone, in other stacks: about −0.25 V from a 1 nm cap, of which an unknown share reached the interface (Van Elshocht et al., Journal of Vacuum Science and Technology B 27, 209, 2009). No measured shift was compared for Lu.", "limits": "There is no silicon channel, gate metal or fixed charge, and the layer was put at the interface by hand. The potentials have no explicit long-range electrostatics. PET-MAD's energies favour large dipoles more than r²SCAN's do, so it probably exaggerates differences between layers. The slab's free faces can set its gap. The melt's height is fixed by an assumed volume for each oxide, which the added thickness mostly repeats.", "note": "This is one small glass. Its step scatters from glass to glass by 0.6 to 1.2 V, depending on the layer, so only the mean of many is a prediction. A state's shares are as our DFT code divides it among the atoms, and another division would give other shares.", "caution": "Some of these results are doubtful; see the notes after them.", "zero_of_the_shifts": "The blank only adds HfO₂ to HfO₂, which should shift nothing, yet its vacuum step lies 0.26 ± 0.05 V from that of the stack with no layer, for an unknown cause. So the zero of these shifts is unsure by about that much, and those from the blank were mostly more negative than the measured ones.", "threshold_shift_of_all_cells_V": {"mean": -0.384, "standard_error": 0.072, "cells": 127, "mean_from_the_stack_with_no_layer": -0.117}, "r2SCAN": {"vacuum_step_hafnia_less_silica_eV": -1.194, "slab_gap_eV": 4.051, "highest_filled_state_shares": {"O": 0.93, "Si": 0.03, "Hf": 0.01, "Lu": 0.03, "Dy": 0.01}, "lowest_empty_state_shares": {"O": 0.4, "Si": 0.0, "Hf": 0.6, "Lu": 0.0, "Dy": 0.0}, "threshold_shift_V": -0.365, "largest_force_left_eV_per_angstrom": 0.112, "dopants": {"Dy": {"effective_coordination_number": 4.91, "oxygen_bond_angstrom": 2.245, "share_of_its_oxygens_on_Si": 0.6, "share_of_its_oxygens_on_Hf": 0.3}, "Lu": {"effective_coordination_number": 5.35, "oxygen_bond_angstrom": 2.215, "share_of_its_oxygens_on_Si": 0.52, "share_of_its_oxygens_on_Hf": 0.55}}, "Si_O_Si_bridges": 39, "oxygens_on_one_Si": 18, "O_O_bonds": 0}, "structure_from_the_learned_potentials": {"cell_angstrom": [10.5, 10.5, 29.0], "elements": "O O Si O O O O Si Si O O Si O O O Si O O Si Si Si O O Si O O O Si O O Si Si O O O O O Si Si O O O Si Si O O Si O O Si O O O O O O O O O Si O Si Si O O O O Si Si O O Si O Hf O Hf O Hf Hf O O Hf Hf O O O O Hf O O O O O O O Hf O Hf O Hf O Hf O O Hf O O Hf O O O Hf O Hf O O O O O Hf O O O Hf O O O O Hf Hf O Hf Hf Hf O O O Hf O O O O O Hf O O O Lu Lu Lu O O O O Lu O Dy Dy O Lu O O Lu O", "tags": "01110100010100111001001000001100110001001010111011101010000110101111011111221112112122221122211211111212211122222222111112111212122112122221122211111111111111111111", "positions_angstrom": [[2.293, 9.936, 7.127], [8.814, 1.563, 12.484], [2.489, 8.551, 15.087], [3.053, 4.744, 10.886], [10.026, 10.475, 7.332], [7.642, 0.531, 10.159], [7.614, 9.796, 6.024], [3.198, 8.731, 6.533], [0.568, 2.601, 8.6], [3.809, 2.205, 12.425], [9.346, 1.275, 5.236], [3.744, 1.359, 11.05], [1.461, 1.271, 8.608], [9.196, 4.045, 5.367], [5.209, 3.406, 14.69], [4.098, 5.862, 11.503], [4.462, 5.167, 12.951], [6.15, 9.936, 8.179], [1.002, 10.329, 8.027], [6.83, 6.126, 9.692], [3.392, 6.002, 7.409], [3.493, 7.612, 7.686], [10.042, 4.853, 15.325], [0.441, 7.893, 5.733], [5.853, 1.203, 6.218], [0.282, 7.858, 7.374], [1.754, 5.787, 7.476], [6.083, 5.442, 6.675], [10.257, 0.373, 10.791], [5.04, 0.45, 10.556], [0.398, 6.431, 8.185], [9.341, 2.633, 6.156], [5.506, 5.86, 10.631], [3.695, 2.443, 9.826], [2.081, 8.043, 5.461], [0.166, 2.857, 7.058], [4.703, 9.292, 6.051], [3.105, 3.885, 9.522], [6.062, 10.117, 6.563], [10.09, 9.16, 5.151], [6.678, 1.007, 14.522], [6.029, 2.026, 8.678], [1.169, 1.119, 15.334], [9.2, 10.286, 5.927], [1.111, 9.344, 9.332], [1.6, 3.733, 9.053], [1.127, 9.974, 10.841], [9.614, 5.577, 7.589], [1.327, 7.505, 14.406], [6.578, 2.545, 14.937], [9.802, 3.147, 9.511], [6.267, 6.156, 8.118], [2.773, 4.136, 15.812], [4.55, 5.86, 6.208], [2.442, 0.388, 11.1], [10.116, 6.56, 5.221], [7.469, 5.895, 5.901], [5.995, 3.833, 6.679], [8.076, 2.392, 7.136], [6.2, 0.573, 9.415], [3.939, 8.647, 14.468], [9.087, 5.544, 6.012], [9.584, 4.618, 10.233], [3.85, 4.76, 8.379], [0.957, 8.855, 11.976], [6.854, 7.271, 12.789], [3.152, 7.115, 11.652], [8.73, 0.437, 11.365], [6.465, 2.39, 7.161], [7.998, 4.985, 9.952], [0.128, 6.01, 9.77], [8.088, 7.791, 11.863], [7.838, 7.345, 18.448], [3.243, 3.57, 13.847], [4.603, 0.502, 21.839], [8.095, 1.764, 23.418], [7.024, 2.515, 16.546], [1.054, 5.513, 19.671], [1.268, 5.65, 15.732], [6.341, 2.915, 23.847], [6.365, 9.406, 16.496], [6.37, 8.846, 18.343], [9.841, 4.35, 22.316], [9.859, 9.722, 20.218], [4.602, 5.752, 21.834], [9.848, 0.473, 23.792], [1.091, 0.507, 21.835], [4.597, 7.011, 23.415], [10.046, 6.938, 19.679], [6.312, 4.877, 20.082], [9.85, 8.165, 23.845], [8.098, 8.48, 22.032], [4.6, 8.479, 22.027], [6.397, 2.017, 19.586], [10.087, 1.728, 19.271], [4.596, 1.764, 23.418], [7.914, 4.665, 18.013], [4.376, 5.781, 19.702], [8.432, 9.031, 14.862], [4.511, 0.864, 19.57], [10.035, 1.063, 15.241], [1.092, 1.764, 23.417], [1.827, 1.647, 16.714], [1.092, 3.231, 22.025], [1.094, 7.015, 23.412], [4.567, 2.134, 17.848], [2.636, 1.83, 19.408], [6.185, 3.406, 18.186], [6.351, 0.474, 23.79], [4.595, 3.226, 22.023], [2.844, 5.722, 23.777], [9.848, 9.602, 22.318], [8.091, 5.757, 21.835], [2.843, 4.345, 22.313], [8.092, 3.23, 22.027], [1.086, 5.755, 21.832], [1.381, 4.812, 17.803], [2.544, 6.956, 19.529], [1.102, 9.501, 18.284], [9.813, 8.468, 18.41], [4.922, 7.472, 18.764], [2.845, 8.162, 23.843], [4.5, 4.602, 18.106], [2.816, 3.151, 17.67], [9.811, 4.499, 20.201], [6.346, 5.722, 23.791], [6.345, 9.894, 20.086], [6.345, 8.164, 23.849], [3.0, 8.594, 18.463], [6.35, 9.597, 22.321], [8.103, 0.506, 21.836], [1.036, 0.562, 19.701], [8.254, 5.714, 19.704], [6.344, 4.349, 22.318], [2.808, 4.505, 20.207], [9.842, 2.916, 23.845], [2.845, 0.473, 23.785], [8.097, 7.012, 23.419], [2.844, 2.914, 23.843], [2.922, 9.839, 20.197], [4.479, 9.951, 18.184], [1.097, 8.482, 22.021], [9.841, 5.723, 23.787], [2.848, 9.598, 22.318], [8.374, 9.938, 18.038], [10.232, 7.147, 16.876], [6.71, 6.439, 15.368], [6.436, 5.26, 13.708], [10.18, 8.99, 13.763], [8.262, 0.826, 19.737], [1.734, 4.997, 13.667], [8.415, 9.426, 12.045], [7.608, 7.456, 10.305], [1.561, 2.189, 14.14], [8.074, 0.264, 15.972], [9.469, 7.2, 12.523], [6.144, 8.532, 14.577], [9.866, 3.123, 13.575], [7.692, 3.575, 14.203], [8.5, 5.959, 16.411], [1.571, 9.989, 15.004], [2.581, 7.863, 16.582], [1.133, 6.517, 12.147], [10.03, 4.522, 11.781]]}, "structure_after_r2SCAN": {"cell_angstrom": [10.5, 10.5, 29.0], "elements": "O O Si O O O O Si Si O O Si O O O Si O O Si Si Si O O Si O O O Si O O Si Si O O O O O Si Si O O O Si Si O O Si O O Si O O O O O O O O O Si O Si Si O O O O Si Si O O Si O Hf O Hf O Hf Hf O O Hf Hf O O O O Hf O O O O O O O Hf O Hf O Hf O Hf O O Hf O O Hf O O O Hf O Hf O O O O O Hf O O O Hf O O O O Hf Hf O Hf Hf Hf O O O Hf O O O O O Hf O O O Lu Lu Lu O O O O Lu O Dy Dy O Lu O O Lu O", "tags": "01110100010100111001001000001100110001001010111011101010000110101111011111221112112122221122211211111212211122222222111112111212122112122221122211111111111111111111", "positions_angstrom": [[2.293, 9.936, 7.127], [8.784, 1.702, 12.3], [2.482, 8.506, 14.778], [3.255, 4.487, 10.919], [10.026, 10.475, 7.332], [7.76, 0.57, 9.993], [7.614, 9.796, 6.024], [3.198, 8.731, 6.533], [0.568, 2.601, 8.6], [3.838, 2.154, 12.318], [9.346, 1.275, 5.236], [3.807, 1.286, 10.968], [1.461, 1.271, 8.608], [9.196, 4.045, 5.367], [5.198, 3.478, 14.355], [4.041, 5.866, 11.35], [4.332, 5.427, 12.906], [6.15, 9.936, 8.179], [1.002, 10.329, 8.027], [6.844, 6.171, 9.656], [3.392, 6.002, 7.409], [3.493, 7.612, 7.686], [9.978, 4.879, 15.065], [0.441, 7.893, 5.733], [5.853, 1.203, 6.218], [0.282, 7.858, 7.374], [1.754, 5.787, 7.476], [6.083, 5.442, 6.675], [10.36, 0.474, 10.775], [5.159, 0.42, 10.573], [0.398, 6.431, 8.185], [9.341, 2.633, 6.156], [5.552, 5.872, 10.641], [3.692, 2.298, 9.681], [2.081, 8.043, 5.461], [0.166, 2.857, 7.058], [4.703, 9.292, 6.051], [3.152, 3.78, 9.476], [6.062, 10.117, 6.563], [10.09, 9.16, 5.151], [6.654, 1.079, 14.124], [6.029, 2.026, 8.678], [1.15, 1.065, 15.084], [9.2, 10.286, 5.927], [1.074, 9.324, 9.306], [1.612, 3.721, 9.086], [1.162, 9.978, 10.798], [9.614, 5.577, 7.589], [1.287, 7.492, 14.147], [6.556, 2.602, 14.591], [9.784, 3.167, 9.47], [6.267, 6.156, 8.118], [2.724, 4.104, 15.534], [4.55, 5.86, 6.208], [2.542, 0.28, 11.016], [10.116, 6.56, 5.221], [7.469, 5.895, 5.901], [5.995, 3.833, 6.679], [8.076, 2.392, 7.136], [6.262, 0.575, 9.388], [3.878, 8.576, 14.062], [9.087, 5.544, 6.012], [9.558, 4.636, 10.167], [3.85, 4.76, 8.379], [0.935, 8.872, 11.92], [6.821, 7.39, 12.509], [2.978, 7.012, 11.147], [8.794, 0.529, 11.244], [6.465, 2.39, 7.161], [7.976, 5.009, 9.942], [0.106, 6.025, 9.75], [8.107, 7.899, 11.677], [7.746, 7.37, 18.037], [3.207, 3.619, 13.595], [4.486, 0.49, 21.429], [7.978, 1.752, 23.008], [6.949, 2.482, 16.213], [0.934, 5.55, 19.296], [1.218, 5.66, 15.448], [6.224, 2.903, 23.437], [6.214, 9.491, 16.135], [6.264, 8.871, 17.958], [9.724, 4.337, 21.905], [9.763, 9.727, 19.814], [4.485, 5.739, 21.423], [9.731, 0.461, 23.382], [0.974, 0.495, 21.424], [4.48, 6.999, 23.005], [9.935, 6.956, 19.273], [6.205, 4.867, 19.681], [9.733, 8.152, 23.435], [7.981, 8.468, 21.622], [4.483, 8.466, 21.616], [6.309, 2.036, 19.2], [9.998, 1.743, 18.886], [4.479, 1.752, 23.008], [7.798, 4.708, 17.6], [4.27, 5.79, 19.3], [8.327, 8.945, 14.654], [4.427, 0.871, 19.198], [10.032, 0.799, 14.916], [0.975, 1.752, 23.006], [1.679, 1.648, 16.497], [0.975, 3.219, 21.615], [0.977, 7.002, 23.002], [4.456, 2.162, 17.505], [2.56, 1.823, 19.106], [6.084, 3.428, 17.805], [6.234, 0.461, 23.379], [4.478, 3.213, 21.613], [2.727, 5.71, 23.367], [9.731, 9.589, 21.908], [7.974, 5.745, 21.424], [2.726, 4.332, 21.902], [7.975, 3.218, 21.617], [0.969, 5.743, 21.422], [1.276, 4.85, 17.444], [2.453, 6.954, 19.17], [1.018, 9.491, 17.884], [9.71, 8.501, 18.019], [4.839, 7.487, 18.408], [2.728, 8.15, 23.433], [4.412, 4.637, 17.704], [2.713, 3.188, 17.414], [9.693, 4.514, 19.791], [6.228, 5.71, 23.381], [6.231, 9.902, 19.703], [6.228, 8.151, 23.438], [2.916, 8.593, 18.117], [6.234, 9.585, 21.91], [7.986, 0.494, 21.426], [0.945, 0.564, 19.286], [8.146, 5.724, 19.294], [6.226, 4.336, 21.907], [2.692, 4.477, 19.765], [9.726, 2.903, 23.435], [2.728, 0.46, 23.375], [7.98, 6.999, 23.009], [2.727, 2.901, 23.433], [2.803, 9.825, 19.812], [4.368, 9.967, 17.812], [0.98, 8.469, 21.611], [9.724, 5.711, 23.377], [2.731, 9.585, 21.908], [8.246, 9.962, 17.67], [10.183, 7.22, 16.49], [6.602, 6.464, 15.015], [6.398, 5.309, 13.334], [10.152, 9.065, 13.704], [8.169, 0.854, 19.344], [1.638, 4.976, 13.428], [8.464, 9.514, 11.895], [7.658, 7.53, 10.116], [1.496, 2.176, 13.922], [7.951, 0.274, 15.625], [9.422, 7.242, 12.354], [6.041, 8.513, 14.258], [9.893, 3.212, 13.402], [7.68, 3.67, 13.956], [8.409, 6.048, 16.029], [1.66, 9.975, 14.783], [2.593, 7.79, 16.253], [1.018, 6.562, 11.982], [10.017, 4.583, 11.699]]}, "notes_on_the_results": {"known_limit": "Where our DFT code holds a lanthanide's 4f shell in the core, it uses pslibrary's PAW files with an added f projector. That projector was set by agreement with VASP, so a repeat in VASP isn't wholly independent. "}, "run_times": ["melt and quench of 2 cells with the learned potential PET-MAD, 64 runs (164 atoms): 2,667 to 5,602 s each on 4 vCPUs (AMD EPYC, Intel Xeon).", "r²SCAN relaxation in our DFT code, 127 runs (164 atoms): 112 to 2,844 s each on 16 vCPUs (AMD EPYC, Intel Xeon).", "HSE06 single point in our DFT code, 4 runs (164 atoms): 563 to 2,771 s each on 16 vCPUs (AMD EPYC, Intel Xeon)."]}